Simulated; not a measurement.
{"formula": "NaCu2AsSe4", "space_group": "I-42m", "property": "Bader charges", "method": {"name": "r²SCAN, with Bader's analysis of the density", "program": "our DFT code", "known_error": "In our tests on over 100 crystals, our DFT code's and VASP's mean charges of an element differed by 0.01 e in the median, and by about 0.3 e at most, in perchlorates, where our DFT code's match a calculation with all the electrons."}, "notes": ["A Bader charge is not an oxidation state: in a salt it's usually smaller, and in an alloy it also counts how the atoms share the space.", "Our own script averages the atoms' charges, and gives any maximum of the density on a bond between two like atoms of a non-metal or metalloid to those atoms.", "The remaining notes are on the crystal's structure and ground state.", "r²SCAN puts Cu's and Ag's filled d levels too high, so such a compound's gap is typically 0.6 to 1.1 eV too narrow, and can close."], "structure": {"cell": {"a": 6.095, "c": 10.146}, "sites": [["Na", "2a", 0, 0, 0], ["Cu", "4d", 0, 0.5, 0.25], ["As", "2b", 0, 0, 0.5], ["Se", "8i", 0.2193, 0.2193, 0.3573]], "relaxed_in": "r²SCAN", "starting_structure": "a calculated one from the Alexandria database"}, "values": {"mean_charges_e": {"Na": 0.85, "Cu": 0.44, "As": 0.61, "Se": -0.58}, "mean_basin_volumes_Å3": {"Na": 10.1, "Cu": 16.1, "As": 18.9, "Se": 31.8}}, "ground_state": {"method": "r²SCAN", "program": "our DFT code", "energy_above_hull_meV_per_atom": 47, "magnetic_order": "none"}, "run_times": {"this_property": ["Our DFT code, r²SCAN single point with Bader charges (8 atoms, 200 k-points): 26 s on 4 vCPUs (Intel Xeon)."]}}